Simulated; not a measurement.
{"formula": "Li3Mg2OsO6", "space_group": "C2/m", "property": "relaxed structure and formation energy", "method": {"name": "r²SCAN", "program": "dft", "known_error": "On oxides and halides in our tests, it missed measured formation enthalpies by 0.07 eV per atom and volumes by 1% on average. Its competing phases and elements may have used any of our builds. Put on one zero, their energies agreed within 0.13 meV per atom in nine of ten, but about one magnetic run in fifty ended in another state."}, "notes": ["A learned potential took the relaxation's first steps, and DFT finished it. No distortion of lower symmetry was looked for, except any that an order of spins or orbitals brings, so the crystal may be unstable against one.", "The values with spin–orbit coupling rest on a further run, with no atom moved and the spins started along c. All the others leave it out.", "The hull is built from a list of measured and predicted phases of these elements, in the same method. Most of those were relaxed by a learned potential and then loosely by DFT, which in a few left the potential's cell as it was.", "In our tests the cohesive energies of 22 transition metals missed by 0.4 eV per atom on average, and a compound carries its elements' errors in proportion.", "A label such as Li1 counts that element's sites, in the structure's order.", "The formation energy is relative to bcc Li, hcp Mg, hcp Os and O₂ molecules.", "Our list of phases has no other structure of this formula, so none was compared.", "Its gap is called direct or indirect in the zone of the magnetic cell, which is twice as large as the crystal's primitive cell and folds its bands.", "With spin–orbit coupling a gap in r²SCAN is usually too narrow, so it needn't be nearer the real one than the gap without.", "The magnetic orders were compared without spin–orbit coupling, which is strong on Os, and can change which is lowest.", "r²SCAN can choose the wrong magnetic order, or give one to a crystal that really has none."], "caution": "Some of these results are doubtful; see the notes after them.", "structure": {"cell": {"a": 5.15, "b": 8.916, "c": 5.115, "beta": 109.71}, "sites": [["Li", "2a", 0, 0, 0], ["Li", "4g", 0, 0.336, 0], ["Mg", "4h", 0, 0.1667, 0.5], ["Os", "2d", 0, 0.5, 0.5], ["O", "4i", 0.2574, 0, 0.7283], ["O", "8j", 0.236, 0.3406, 0.7307]], "relaxed_in": "r²SCAN", "before_relaxation": {"source": "a calculated one from the Open Quantum Materials Database", "space_group": "C2/m", "cell": {"a": 5.15, "b": 8.906, "c": 5.116, "beta": 109.77}, "sites": [["Li", "2a", 0, 0, 0], ["Li", "4g", 0, 0.3328, 0], ["Mg", "4h", 0, 0.1667, 0.5], ["Os", "2d", 0, 0.5, 0.5], ["O", "4i", 0.2553, 0, 0.73], ["O", "8j", 0.2386, 0.339, 0.7332]]}}, "values": {"formation_energy_eV_per_atom": -2.201, "energy_above_hull_meV_per_atom": 3, "cohesive_energy_eV_per_atom": 4.98, "band_gap_eV": 1.49, "gap_is_direct": false, "least_direct_gap_eV": 1.58, "density_g_per_cm3": 5.34, "volume_Å3_per_atom": 9.21, "magnetic_order": "antiferromagnetic", "kind_of_order_is_decided_in_this_method": true, "net_moment_μB_per_formula_unit": 0.0, "formation_energy_with_spin_orbit_eV_per_atom": -2.202, "band_gap_with_spin_orbit_eV": 1.31, "dimensions_of_bonding": 3, "is_polar": false, "nearest_neighbours_Å": {"Os–O": 1.98, "Mg–O": 2.07, "Li–O": 2.11}, "neighbours": {"Li1": "6 O (4 at 2.12 and 2 at 2.22 Å) [LiO₆ octahedron, angles 84 to 96°]", "Li2": "6 O (2 at 2.11, 2 at 2.12 and 2 at 2.23 Å) [LiO₆ octahedron, angles 84 to 94°]", "Mg": "6 O (4 at 2.07 and 2 at 2.08 Å) [MgO₆ octahedron, angles 83 to 94°]", "Os": "6 O at 1.98 Å [OsO₆ octahedron]", "O1": "1 Os at 1.98 Å, 2 Mg at 2.07 Å and 3 Li (2 at 2.11 and 1 at 2.22 Å)", "O2": "1 Os at 1.98 Å, 2 Mg at 2.07 and 2.08 Å and 3 Li (2 at 2.12 and 1 at 2.23 Å)"}, "shortest_distances_of_other_pairs_Å": {"Li–Li": 2.92, "Li–Os": 2.95, "Li–Mg": 2.95, "Mg–Os": 2.97, "Mg–Mg": 2.97}, "lowest_mixture_of_other_formulas": [{"formula": "Li3MgOsO5", "space_group": "P-1", "share_of_atoms": 0.833, "formation_energy_eV_per_atom": -2.05, "structure_is_from": "our own calculations"}, {"formula": "MgO", "space_group": "Fm-3m", "share_of_atoms": 0.167, "formation_energy_eV_per_atom": -2.973, "structure_is_from": "the Materials Project"}], "energy_above_that_mixture_meV_per_atom": 3}, "notes_on_the_results": {"notes": ["Through its 6 O, each Li shares edges with 6 Li, 4 Mg and 2 Os, and corners with 4 Mg and 2 Os. Through its 6 O, Mg shares edges with 6 Li, 3 Mg and 3 Os, and corners with 6 Li. Through its 6 O, Os shares edges with 6 Li and 6 Mg, and corners with 6 Li.", "The relaxed crystal is itself among the listed phases, one from OQMD.", "A non-collinear magnetic order, of which none was calculated, is likely to be lower.", "Without a U, the gap in r²SCAN of a compound with moments on an open d shell can be several times too narrow."]}, "run_times": {"relaxation_and_ground_state": ["The learned potential PET-MAD, first guess at the structure, which DFT may not use (12 atoms): 14 s on 4 vCPUs (AMD EPYC).", "r²SCAN single point, 10 runs: from 5 s (12 atoms, 100 k-points, light settings) to 10 s (24 atoms, 48 k-points, spin-polarised, light settings) on 4 vCPUs, summing to 85 s.", "r²SCAN single point, 5 runs (spin-polarised): from 6 s (24 atoms, 48 k-points, light settings) to 14 s (24 atoms, 256 k-points) on 16 vCPUs (AMD EPYC), summing to 44 s.", "r²SCAN relaxation, 2 runs (spin-polarised): 7 s (12 atoms, 100 k-points, 6 steps) and 21 s (24 atoms, 256 k-points, 4 steps) on 16 vCPUs.", "r²SCAN single point with band energies, 3 runs (24 atoms, spin-polarised): from 14 s (30 k-points, bands at 10 k-points) to 29 s (256 k-points, bands at 78 k-points) on 16 vCPUs, summing to 62 s.", "r²SCAN+SOC single point with band energies, 2 runs (24 atoms, 30 k-points): 20 s (bands at 10 k-points) and 47 s (with a search for the band edges over many further k-points) on 16 vCPUs (Intel Xeon).", "Together these used 60 vCPU-minutes."]}}